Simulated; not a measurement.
{"formula": "RbPb2Br5", "space_group": "I4/mcm", "property": "relaxed structure and ground state", "method": {"name": "r²SCAN+D4", "program": "dft", "in_general": "The crystal is relaxed with density functional theory in a plane-wave PAW code, using r²SCAN+D4, with spin. That is r²SCAN, a meta-GGA functional, with the D4 correction for dispersion forces. DFT starts from a learned potential's guess (PET-MAD or PET-OMat) where that lies near the starting structure, and from the starting structure too where the guess goes far. A few collinear magnetic orders are tried wherever a moment survives, and the relaxation keeps the starting symmetry unless such an order lowers it. All this is at 0 K, for perfectly ordered crystals, without zero-point energy, spin–orbit coupling or a Hubbard U. D4 adds an attraction between pairs of atoms, whose strength goes by their elements, their numbers of neighbours and their estimated charges, and a term for triples. For many elements the pairs' strength can change abruptly with the number of neighbours, which put steps of up to 40 meV per atom in the energies of their measured crystals as we scaled the cells. Such steps turned up with Be, Na, Mg, K, Ca, Cr, Mn, Fe, Co, Ni, Rb, Sr, Tc, Ru, Pd, In, Sn, Cs, Ba, Eu, Re, Os, Tl and Pb, though seldom with some of them. Smaller ones, of up to about 7 meV per atom, also turned up with some of the other elements, most often Mo and W.", "caveats": ["Spin–orbit coupling, which is left out, may narrow this gap. In our tests on 186 insulators with lead, pooled over methods from PBE and r²SCAN to hybrids and G₀W₀, it took 0.3 eV off the gap in the median, and up to 1.4."]}, "notes": ["The dispersion term of r²SCAN+D4 can change abruptly with an atom's number of neighbours. As we scaled measured crystals' cells, this put steps of up to 11 meV per atom in the energies of some with Rb, and of up to 13 meV per atom in the energies of some with Pb. We didn't check this crystal or its elements' references for such a step. One could make its cell and energy wrong."], "values": {"volume_Å3_per_atom": 32.77, "density_g_per_cm3": 5.7, "formation_energy_eV_per_atom": -1.327, "band_gap_eV": 3.4, "least_direct_gap_eV": 3.57, "magnetic_order": "none"}, "structure": {"cell": {"a": 8.442, "c": 14.715}, "sites": [["Rb", "4a", 0, 0, 0.25], ["Pb", "8h", 0.1652, 0.6652, 0], ["Br", "4c", 0, 0, 0], ["Br", "16l", 0.1552, 0.6552, 0.3654]], "relaxed_in": "r²SCAN+D4", "starting_structure": "a measured one from the Crystallography Open Database", "before_relaxation": {"space_group": "I4/mcm", "cell": {"a": 8.41, "c": 14.5}, "sites": [["Rb", "4a", 0, 0, 0.25], ["Pb", "8h", 0.158, 0.658, 0], ["Br", "4c", 0, 0, 0], ["Br", "16l", 0.163, 0.663, 0.365]]}}, "measured": ["Measured at an unlisted temperature: a = 8.410 Å and c = 14.500 Å (Journal of the Chemical Society, page 119, 1937; COD 1010211). Cells that old were often given in kX units, and so may be 0.2% too short. The relaxed volume is 2.3% larger. In the measured cell, the relaxed fractional coordinates put every atom within 0.10 Å of its measured place."], "notes_on_the_results": {"notes": ["Relaxed RbPb₂Br₅: space group I4/mcm, 16 atoms in the primitive cell, 32.77 Å³ per atom, 5.70 g/cm³", "Neighbours: Rb has 10 Br (8 at 3.62 and 2 at 3.68 Å). Pb has 8 Br (2 at 2.92, 2 at 3.15 and 4 at 3.35 Å). Br1 has 4 Pb at 3.15 Å and 2 Rb at 3.68 Å. Br2 has 3 Pb (1 at 2.92 and 2 at 3.35 Å) and 2 Rb at 3.62 Å. The shortest Pb–Pb distance is 3.95 Å.", "Formation energy: −1.327 eV per atom, from bcc Rb (space group Im-3m), fcc Pb (space group Fm-3m) and solid Br₂ (space group Cmce).", "Magnetism: no moments survive from a start with parallel spins.", "Band gap (r²SCAN+D4): 3.40 eV, indirect, from a point near k = (0.55, 0, 0.04) to the zone-boundary point k = (0, 0, 1). The least direct gap is 3.57 eV, at the zone-boundary point k = (0, 0, 1). Spin–orbit coupling, which is left out, may narrow this gap. In our tests on 186 insulators with lead, pooled over methods from PBE and r²SCAN to hybrids and G₀W₀, it took 0.3 eV off the gap in the median, and up to 1.4. Here k is in the reciprocal axes of the conventional cell."]}, "run_times": {"this_calculation": ["r²SCAN+D4 single point, 2 runs (16 atoms): 17 s (75 k-points) and 20 s (16 k-points, spin-polarised) on 4 vCPUs (Intel Xeon).", "r²SCAN+D4 relaxation (16 atoms, 16 k-points, 5 steps): 20 s on 4 vCPUs (Intel Xeon).", "r²SCAN+D4 single point with band energies, 3 runs (16 atoms, 16 k-points): from 7 s (bands at 38 k-points) to 9 s (bands at 26 k-points) on 16 vCPUs (Intel Xeon), summing to 25 s.", "Together these used 10 vCPU-minutes."]}}